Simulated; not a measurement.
{"material": "Si₀.₇₈₁₂₅Ge₀.₂₁₈₇₅/Si₀.₄₀₆₂₅Ge₀.₅₃₁₂₅Sn₀.₀₆₂₅ on Si₀.₅Ge₀.₅(001)", "family": "junctions of silicon, germanium and tin", "design": {"substrate": "Si0.5Ge0.5", "face": "001", "first": "Si0.78125Ge0.21875", "second": "Si0.40625Ge0.53125Sn0.0625"}, "junction": "Si₀.₇₈₁₂₅Ge₀.₂₁₈₇₅/Si₀.₄₀₆₂₅Ge₀.₅₃₁₂₅Sn₀.₀₆₂₅ on Si₀.₅Ge₀.₅(001)", "substrate": "Si0.5Ge0.5", "face": "001", "method": "VASP. Each layer is strained to the substrate's lattice and relaxed in r²SCAN+rVV10. Its band edges are HSE06's, plus the shift that spin–orbit coupling gives the valence edge in r²SCAN. A superlattice of the two, relaxed in r²SCAN, lines them up. An alloy's conduction edge is the centre of its lowest unfolded valley. Its valence edge comes from the centre of its cell's three top levels, split again by the standard three-band formula, with its parents' calculated splitting under this strain and the cell's own strength of spin–orbit coupling.", "check_against_measurements": {"summary": "Against 19 measured junctions on (001), the barrier for holes missed by 0.10 eV on average, which passed narrowly. Most were measured by only one laboratory each, 17 have pure silicon as one side, and only three differ in tin, by up to 10%. The four barriers for electrons all join silicon to alloys with at most 35% germanium, so those in germanium-rich or tin alloys are unchecked, as are junctions of germanium with its tin alloys, the (110) face and the gaps.", "properties": {"barrier for holes": {"bar": "met", "least_change_taken_as_resolved": "0.2 eV"}, "barrier for electrons": {"bar": "missed, with only four measured junctions against the six needed, though those were 0.05 eV off on average", "least_change_taken_as_resolved": "0.2 eV"}}}, "limits": "The atoms are at rest and the interfaces abrupt. Each layer is taken as coherent and uniform, whether or not it could be grown so. This method's gaps are mostly too small, by up to about 0.3 eV in cubic III–V compounds, 0.5 in cubic II–VI ones and 0.9 in ZnO, so it can close a narrow gap that is really open. Against the centre of the top levels in cells of 256 atoms, in r²SCAN without spin–orbit coupling, an alloy's valence edge was mostly within 0.04 eV, but up to 0.12 too low in alloys of very unlike anions, whose highest, partly localised level lay up to 0.18 above it. The small cell also mixes the valleys, so the conduction edge can lie 0.3 eV above the cell's lowest level, and is then uncertain by about 0.1.", "definition": "A barrier is the step in energy that a carrier meets in passing from the first layer into the second, as the mean of the superlattice's two interfaces. For electrons it is the second layer's conduction edge less the first's, and for holes the first layer's valence edge less the second's.", "barriers_eV": {"HSE06": {"electrons": 0.298, "holes": -0.347}, "HSE06 with spin–orbit coupling": {"electrons": 0.298, "holes": -0.414}}, "alignment_as_calculated": "of type II, with electrons in the first layer and holes in the second, whose edges lie 0.46 eV apart", "first_layer": {"material": "Si0.78125Ge0.21875", "cell": "one special quasirandom structure of 32 atoms", "unstrained_a_by_Vegards_law_A": 5.48, "mean_strain_in_plane_percent": 1.11, "strain_along_growth_axis_percent": -1.04, "mean_tensile_stress_in_plane_GPa": 2.1, "mean_bond_lengths_A": {"Ge–Ge": 2.443, "Si–Ge": 2.401, "Si–Si": 2.368}, "band_gap_eV": {"HSE06": 0.883, "HSE06 with spin–orbit coupling": 0.87}, "HSE06_valleys_above_conduction_edge_eV": {"Δ": [0.2, 0.21, 0.0], "X": [0.31, 0.3, 0.12], "L": [0.84, 0.84, 0.84, 0.85], "Γ": [2.16]}, "splitting_of_top_two_valence_bands_from_its_parents_under_this_strain_eV": 0.12, "small_cells_own_highest_level_above_the_valence_edge_eV": 0.004, "structure_before_relaxing": {"cell_A": [[7.836, 0.0, 0.0], [0.0, 7.836, 0.0], [0.0, 0.0, 10.847]], "symbols": ["Si", "Si", "Si", "Si", "Si", "Si", "Si", "Si", "Si", "Si", "Ge", "Si", "Si", "Si", "Ge", "Si", "Si", "Si", "Si", "Si", "Si", "Si", "Si", "Ge", "Ge", "Si", "Si", "Si", "Ge", "Ge", "Ge", "Si"], "positions_A": [[0.0, 0.0, 0.678], [1.959, 0.0, 2.034], [1.959, 1.959, 3.39], [0.0, 1.959, 4.745], [0.0, 0.0, 6.101], [1.959, 0.0, 7.457], [1.959, 1.959, 8.813], [0.0, 1.959, 10.169], [0.0, 3.918, 0.678], [1.959, 3.918, 2.034], [1.959, 5.877, 3.39], [0.0, 5.877, 4.745], [0.0, 3.918, 6.101], [1.959, 3.918, 7.457], [1.959, 5.877, 8.813], [0.0, 5.877, 10.169], [3.918, 0.0, 0.678], [5.877, 0.0, 2.034], [5.877, 1.959, 3.39], [3.918, 1.959, 4.745], [3.918, 0.0, 6.101], [5.877, 0.0, 7.457], [5.877, 1.959, 8.813], [3.918, 1.959, 10.169], [3.918, 3.918, 0.678], [5.877, 3.918, 2.034], [5.877, 5.877, 3.39], [3.918, 5.877, 4.745], [3.918, 3.918, 6.101], [5.877, 3.918, 7.457], [5.877, 5.877, 8.813], [3.918, 5.877, 10.169]]}, "structure_after_relaxing": {"cell_A": [[7.836, 0.0, 0.0], [0.0, 7.836, 0.0], [0.0, 0.0, 10.847]], "symbols": ["Si", "Si", "Si", "Si", "Si", "Si", "Si", "Si", "Si", "Si", "Ge", "Si", "Si", "Si", "Ge", "Si", "Si", "Si", "Si", "Si", "Si", "Si", "Si", "Ge", "Ge", "Si", "Si", "Si", "Ge", "Ge", "Ge", "Si"], "positions_A": [[0.001, 0.008, 0.688], [1.952, 0.024, 2.019], [1.953, 1.948, 3.383], [0.004, 1.952, 4.734], [-0.003, 0.007, 6.091], [1.951, 0.021, 7.426], [1.926, 1.952, 8.79], [-0.001, 1.95, 10.173], [-0.003, 3.908, 0.684], [1.933, 3.894, 2.043], [1.949, 5.888, 3.39], [-0.02, 5.885, 4.766], [0.021, 3.912, 6.072], [1.931, 3.898, 7.452], [1.951, 5.885, 8.813], [0.004, 5.884, 10.219], [3.917, -0.014, 0.707], [5.885, -0.0, 2.039], [5.884, 1.952, 3.389], [3.916, 1.932, 4.709], [3.921, 0.012, 6.095], [5.886, 0.026, 7.433], [5.908, 1.927, 8.812], [3.918, 1.93, 10.145], [3.922, 3.932, 0.703], [5.905, 3.917, 2.064], [5.888, 5.883, 3.397], [3.939, 5.904, 4.742], [3.896, 3.908, 6.076], [5.906, 3.893, 7.459], [5.884, 5.911, 8.837], [3.913, 5.905, 10.194]]}}, "second_layer": {"material": "Si0.40625Ge0.53125Sn0.0625", "cell": "one special quasirandom structure of 32 atoms", "unstrained_a_by_Vegards_law_A": 5.617, "mean_strain_in_plane_percent": -1.35, "strain_along_growth_axis_percent": 0.89, "mean_tensile_stress_in_plane_GPa": -2.0, "mean_bond_lengths_A": {"Ge–Ge": 2.432, "Ge–Sn": 2.556, "Si–Ge": 2.398, "Si–Si": 2.361, "Si–Sn": 2.518}, "band_gap_eV": {"HSE06": 0.834, "HSE06 with spin–orbit coupling": 0.754}, "HSE06_valleys_above_conduction_edge_eV": {"Δ": [0.0, 0.0, 0.15], "X": [0.14, 0.09, 0.2], "L": [0.34, 0.33, 0.34, 0.36], "Γ": [1.13]}, "splitting_of_top_two_valence_bands_from_its_parents_under_this_strain_eV": 0.092, "small_cells_own_highest_level_above_the_valence_edge_eV": 0.018, "structure_before_relaxing": {"cell_A": [[7.836, 0.0, 0.0], [0.0, 7.836, 0.0], [0.0, 0.0, 11.379]], "symbols": ["Ge", "Ge", "Ge", "Sn", "Si", "Si", "Ge", "Si", "Ge", "Si", "Ge", "Si", "Si", "Ge", "Ge", "Si", "Ge", "Sn", "Si", "Ge", "Si", "Ge", "Si", "Ge", "Ge", "Ge", "Ge", "Ge", "Si", "Si", "Si", "Ge"], "positions_A": [[0.0, 0.0, 0.711], [1.959, 0.0, 2.134], [1.959, 1.959, 3.556], [0.0, 1.959, 4.978], [0.0, 0.0, 6.401], [1.959, 0.0, 7.823], [1.959, 1.959, 9.245], [0.0, 1.959, 10.668], [0.0, 3.918, 0.711], [1.959, 3.918, 2.134], [1.959, 5.877, 3.556], [0.0, 5.877, 4.978], [0.0, 3.918, 6.401], [1.959, 3.918, 7.823], [1.959, 5.877, 9.245], [0.0, 5.877, 10.668], [3.918, 0.0, 0.711], [5.877, 0.0, 2.134], [5.877, 1.959, 3.556], [3.918, 1.959, 4.978], [3.918, 0.0, 6.401], [5.877, 0.0, 7.823], [5.877, 1.959, 9.245], [3.918, 1.959, 10.668], [3.918, 3.918, 0.711], [5.877, 3.918, 2.134], [5.877, 5.877, 3.556], [3.918, 5.877, 4.978], [3.918, 3.918, 6.401], [5.877, 3.918, 7.823], [5.877, 5.877, 9.245], [3.918, 5.877, 10.668]]}, "structure_after_relaxing": {"cell_A": [[7.836, 0.0, 0.0], [0.0, 7.836, 0.0], [0.0, 0.0, 11.334]], "symbols": ["Ge", "Ge", "Ge", "Sn", "Si", "Si", "Ge", "Si", "Ge", "Si", "Ge", "Si", "Si", "Ge", "Ge", "Si", "Ge", "Sn", "Si", "Ge", "Si", "Ge", "Si", "Ge", "Ge", "Ge", "Ge", "Ge", "Si", "Si", "Si", "Ge"], "positions_A": [[0.065, 0.002, 0.567], [1.961, -0.025, 2.082], [2.039, 1.985, 3.454], [-0.004, 1.974, 5.009], [0.022, -0.109, 6.455], [1.964, -0.017, 7.776], [1.927, 1.949, 9.159], [-0.008, 1.978, 10.564], [0.018, 3.915, 0.675], [1.96, 3.936, 2.096], [1.929, 5.843, 3.565], [0.019, 5.856, 5.047], [-0.018, 4.023, 6.483], [1.966, 3.934, 7.775], [1.949, 5.887, 9.187], [-0.01, 5.857, 10.569], [3.855, -0.017, 0.598], [5.878, 0.001, 2.134], [5.783, 2.051, 3.568], [3.916, 1.98, 5.014], [3.9, 0.002, 6.41], [5.875, -0.019, 7.822], [5.907, 1.988, 9.186], [3.926, 1.982, 10.564], [3.896, 3.94, 0.705], [5.871, 3.923, 2.136], [5.911, 5.797, 3.677], [3.901, 5.861, 5.039], [3.936, 3.919, 6.435], [5.875, 3.935, 7.821], [5.89, 5.846, 9.21], [3.933, 5.855, 10.564]]}}, "superlattice_before_relaxing": {"cell_A": [[7.836, 0.0, 0.0], [0.0, 7.836, 0.0], [0.0, 0.0, 33.271]], "symbols": ["Si", "Si", "Si", "Si", "Si", "Si", "Si", "Si", "Si", "Si", "Ge", "Si", "Si", "Si", "Ge", "Si", "Si", "Si", "Si", "Si", "Si", "Si", "Si", "Ge", "Ge", "Si", "Si", "Si", "Ge", "Ge", "Ge", "Si", "Si", "Si", "Si", "Si", "Si", "Si", "Ge", "Si", "Si", "Si", "Si", "Si", "Ge", "Si", "Si", "Si", "Ge", "Ge", "Ge", "Sn", "Si", "Si", "Ge", "Si", "Ge", "Si", "Ge", "Si", "Si", "Ge", "Ge", "Si", "Ge", "Sn", "Si", "Ge", "Si", "Ge", "Si", "Ge", "Ge", "Ge", "Ge", "Ge", "Si", "Si", "Si", "Ge", "Ge", "Ge", "Ge", "Sn", "Ge", "Si", "Ge", "Si", "Ge", "Sn", "Si", "Ge", "Ge", "Ge", "Ge", "Ge"], "positions_A": [[0.001, 0.008, 0.688], [1.952, 0.024, 2.019], [1.953, 1.948, 3.383], [0.004, 1.952, 4.734], [7.834, 0.007, 6.091], [1.951, 0.021, 7.426], [1.926, 1.952, 8.79], [7.836, 1.95, 10.173], [7.833, 3.908, 0.684], [1.933, 3.894, 2.043], [1.949, 5.888, 3.39], [7.816, 5.885, 4.766], [0.021, 3.912, 6.072], [1.931, 3.898, 7.452], [1.951, 5.885, 8.813], [0.004, 5.884, 10.219], [3.917, 7.823, 0.707], [5.885, 7.836, 2.039], [5.884, 1.952, 3.389], [3.916, 1.932, 4.709], [3.921, 0.012, 6.095], [5.886, 0.026, 7.433], [5.908, 1.927, 8.812], [3.918, 1.93, 10.145], [3.922, 3.932, 0.703], [5.905, 3.917, 2.064], [5.888, 5.883, 3.397], [3.939, 5.904, 4.742], [3.896, 3.908, 6.076], [5.906, 3.893, 7.459], [5.884, 5.911, 8.837], [3.913, 5.905, 10.194], [0.001, 0.008, 11.535], [1.952, 0.024, 12.865], [1.953, 1.948, 14.229], [0.004, 1.952, 15.581], [7.833, 3.908, 11.531], [1.933, 3.894, 12.89], [1.949, 5.888, 14.237], [7.816, 5.885, 15.612], [3.917, 7.823, 11.553], [5.885, 7.836, 12.886], [5.884, 1.952, 14.235], [3.916, 1.932, 15.556], [3.922, 3.932, 11.549], [5.905, 3.917, 12.911], [5.888, 5.883, 14.243], [3.939, 5.904, 15.588], [0.065, 0.002, 16.837], [1.961, 7.811, 18.351], [2.039, 1.985, 19.724], [7.832, 1.974, 21.279], [0.022, 7.727, 22.725], [1.964, 7.82, 24.045], [1.927, 1.949, 25.428], [7.828, 1.978, 26.834], [0.018, 3.915, 16.944], [1.96, 3.936, 18.366], [1.929, 5.843, 19.835], [0.019, 5.856, 21.316], [7.819, 4.023, 22.753], [1.966, 3.934, 24.045], [1.949, 5.887, 25.457], [7.826, 5.857, 26.839], [3.855, 7.819, 16.868], [5.878, 0.001, 18.404], [5.783, 2.051, 19.837], [3.916, 1.98, 21.284], [3.9, 0.002, 22.679], [5.875, 7.817, 24.092], [5.907, 1.988, 25.456], [3.926, 1.982, 26.834], [3.896, 3.94, 16.975], [5.871, 3.923, 18.405], [5.911, 5.797, 19.947], [3.901, 5.861, 21.309], [3.936, 3.919, 22.705], [5.875, 3.935, 24.091], [5.89, 5.846, 25.479], [3.933, 5.855, 26.834], [0.065, 0.002, 28.17], [1.961, 7.811, 29.685], [2.039, 1.985, 31.057], [7.832, 1.974, 32.613], [0.018, 3.915, 28.278], [1.96, 3.936, 29.7], [1.929, 5.843, 31.168], [0.019, 5.856, 32.65], [3.855, 7.819, 28.202], [5.878, 0.001, 29.738], [5.783, 2.051, 31.171], [3.916, 1.98, 32.618], [3.896, 3.94, 28.309], [5.871, 3.923, 29.739], [5.911, 5.797, 31.281], [3.901, 5.861, 32.643]]}, "superlattice_after_relaxing": {"cell_A": [[7.836, 0.0, 0.0], [0.0, 7.836, 0.0], [0.0, 0.0, 33.271]], "symbols": ["Si", "Si", "Si", "Si", "Si", "Si", "Si", "Si", "Si", "Si", "Ge", "Si", "Si", "Si", "Ge", "Si", "Si", "Si", "Si", "Si", "Si", "Si", "Si", "Ge", "Ge", "Si", "Si", "Si", "Ge", "Ge", "Ge", "Si", "Si", "Si", "Si", "Si", "Si", "Si", "Ge", "Si", "Si", "Si", "Si", "Si", "Ge", "Si", "Si", "Si", "Ge", "Ge", "Ge", "Sn", "Si", "Si", "Ge", "Si", "Ge", "Si", "Ge", "Si", "Si", "Ge", "Ge", "Si", "Ge", "Sn", "Si", "Ge", "Si", "Ge", "Si", "Ge", "Ge", "Ge", "Ge", "Ge", "Si", "Si", "Si", "Ge", "Ge", "Ge", "Ge", "Sn", "Ge", "Si", "Ge", "Si", "Ge", "Sn", "Si", "Ge", "Ge", "Ge", "Ge", "Ge"], "positions_A": [[-0.0, -0.111, 0.747], [1.969, 0.007, 2.032], [1.949, 1.934, 3.403], [-0.0, 1.946, 4.746], [7.831, 0.008, 6.104], [1.947, 0.027, 7.438], [1.921, 1.95, 8.801], [7.833, 1.943, 10.175], [7.858, 4.025, 0.82], [1.952, 3.914, 2.13], [1.985, 5.906, 3.451], [7.816, 5.892, 4.777], [0.021, 3.913, 6.077], [1.926, 3.894, 7.464], [1.949, 5.889, 8.82], [0.0, 5.892, 10.224], [3.918, 7.842, 0.681], [5.866, 7.812, 2.054], [5.888, 1.948, 3.39], [3.92, 1.924, 4.717], [3.924, 0.026, 6.128], [5.889, 0.031, 7.444], [5.913, 1.923, 8.82], [3.92, 1.924, 10.144], [3.893, 3.914, 0.739], [5.882, 3.942, 2.104], [5.856, 5.89, 3.445], [3.944, 5.913, 4.812], [3.896, 3.895, 6.099], [5.911, 3.89, 7.472], [5.885, 5.918, 8.84], [3.916, 5.911, 10.196], [-0.0, 0.014, 11.549], [1.952, 0.027, 12.878], [1.955, 1.986, 14.206], [0.022, 1.981, 15.562], [7.823, 3.903, 11.505], [1.925, 3.888, 12.832], [1.934, 5.847, 14.192], [7.827, 5.858, 15.592], [3.917, 7.824, 11.563], [5.883, 7.842, 12.899], [5.881, 1.964, 14.249], [3.897, 1.989, 15.555], [3.931, 3.932, 11.533], [5.911, 3.911, 12.898], [5.897, 5.871, 14.227], [3.924, 5.848, 15.515], [0.084, 0.009, 16.897], [1.986, 7.805, 18.38], [2.057, 1.988, 19.733], [7.831, 1.97, 21.263], [0.022, 7.728, 22.716], [1.961, 7.819, 24.037], [1.928, 1.947, 25.417], [7.826, 1.98, 26.812], [0.017, 3.911, 17.006], [1.978, 3.942, 18.385], [1.941, 5.84, 19.855], [0.017, 5.855, 21.314], [7.816, 4.019, 22.741], [1.963, 3.932, 24.035], [1.946, 5.887, 25.443], [7.824, 5.856, 26.817], [3.838, 7.809, 16.837], [5.854, 0.003, 18.4], [5.765, 2.046, 19.844], [3.917, 1.979, 21.302], [3.901, 0.002, 22.686], [5.878, 7.818, 24.084], [5.907, 1.988, 25.442], [3.929, 1.979, 26.82], [3.898, 3.949, 16.963], [5.854, 3.921, 18.426], [5.904, 5.804, 19.951], [3.906, 5.861, 21.324], [3.939, 3.919, 22.71], [5.878, 3.933, 24.082], [5.892, 5.844, 25.463], [3.935, 5.856, 26.814], [0.057, 0.002, 28.137], [1.951, 7.81, 29.641], [2.027, 1.978, 31.015], [7.836, 1.987, 32.594], [0.019, 3.916, 28.251], [1.957, 3.935, 29.67], [1.92, 5.849, 31.124], [0.032, 5.845, 32.629], [3.864, 7.816, 28.189], [5.891, -0.001, 29.728], [5.794, 2.064, 31.141], [3.911, 1.959, 32.548], [3.895, 3.94, 28.286], [5.873, 3.926, 29.707], [5.921, 5.785, 31.262], [3.89, 5.88, 32.581]]}, "run_times": ["r²SCAN+rVV10 relaxation of a strained layer in VASP, 2 runs (32 atoms): 848 to 1,456 s each on 16 vCPUs (AMD EPYC).", "r²SCAN and HSE06 levels of a strained layer in VASP, 2 runs (32 atoms): 970 to 1,721 s each on 16 vCPUs (AMD EPYC).", "r²SCAN levels of a strained layer, without and with spin–orbit coupling, in VASP, 2 runs (32 atoms): 322 to 828 s each on 16 vCPUs (AMD EPYC, Intel Xeon).", "r²SCAN relaxation of the superlattice in VASP (96 atoms): 977 s on 60 vCPUs (Intel Xeon)."]}